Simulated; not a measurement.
{"formula": "Ba6Co2ON6", "space_group": "R-3", "property": "band gap", "method": {"name": "HSE06, without phonons or spin–orbit coupling", "program": "dft", "known_error": "In our tests HSE06 and r²SCAN disagreed on which magnets are half-metals, as on Co₂MnSi and Co₂FeSi, and we have no test of one spin's gap against measurement."}, "notes": ["HSE06 exaggerates a metal's splitting of the spins, and can make a half-metal of one that really has no such gap, or no moments.", "The calculation keeps the crystal's symmetry, so it could miss a gap that needs orbitals or charges to order, or atoms to pair.", "The remaining notes are on the crystal's structure and ground state.", "r²SCAN can give a metal moments that are too large, or that the real one lacks, and can choose the wrong order."], "caution": "Some of these results are doubtful; see the notes after them.", "values": {"band_gap_eV": 0.0, "gap_of_one_spin_eV": 2.05}, "structure": {"cell": {"a": 7.941, "c": 17.164}, "sites": [["Ba", "18f", 0.0173, 0.4169, 0.7491], ["Co", "6c", 0, 0, 0.248], ["O", "3a", 0, 0, 0], ["N", "18f", 0.0059, 0.219, 0.247]], "relaxed_in": "r²SCAN", "starting_structure": "a calculated one from the Open Quantum Materials Database"}, "ground_state": {"method": "r²SCAN", "program": "dft", "energy_above_hull_meV_per_atom": 35, "band_gap_eV": 0.0, "magnetic_order": "ferromagnetic", "kind_of_order_is_decided_in_this_method": false}, "notes_on_the_results": {"notes": ["It is a half-metal in HSE06: the minority spin has a gap of 2.05 eV, with the Fermi level about 1.4 eV above the gap's lower edge.", "HSE06's state is the lower of two that were found with the d or f orbitals filled differently, by 31 meV per atom.", "In r²SCAN it is a half-metal too.", "The remaining notes are on the crystal's structure and ground state.", "The magnetic order is undecided, since the lowest states are too close to rank with confidence.", "A distortion to a lower symmetry strains the crystal by up to 0.5% and shifts atoms by up to 0.03 Å, which is averaged out in the structure that is given.", "The ground state's Fermi level lies about 0.9 eV above a gap of about 0.4 eV, with 2 electrons between them for every 15 atoms.", "Without a U, r²SCAN may turn an insulating nitride with moments into a metal: in our tests HSE06 opened a gap of over 0.3 eV in 12 of 40 such metals."]}, "run_times": {"this_property": ["HSE06 single point with band energies, 2 runs (15 atoms, 60 k-points, bands at 14 k-points, spin-polarised): 12 to 13 min each on 32 vCPUs (AMD EPYC).", "PBEsol+U single point, 4 runs (15 atoms, 12 k-points, spin-polarised): 12 to 15 s each on 4 vCPUs (AMD EPYC), summing to 55 s.", "PBEsol+U search for the lowest filling of the orbitals (15 atoms, 12 k-points, spin-polarised, light settings): 2.1 min on 4 vCPUs (AMD EPYC).", "Together these used 13 vCPU-hours."]}}